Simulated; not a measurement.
{"formula": "Pt2HfSi", "space_group": "Cmcm", "property": "band gap", "method": {"name": "HSE06, without phonons or spin–orbit coupling", "program": "dft", "known_error": "In our tests HSE06 closed several narrow gaps, of up to 0.3 eV, and an optical one of 0.75 eV. A zero can also be false where the real crystal has a lower symmetry."}, "structure": {"cell": {"a": 3.839, "b": 9.633, "c": 6.875}, "sites": [["Pt", "8f", 0, 0.1389, 0.0477], ["Hf", "4c", 0, 0.4422, 0.25], ["Si", "4c", 0, 0.7258, 0.25]], "relaxed_in": "r²SCAN", "starting_structure": "a calculated one from the Open Quantum Materials Database"}, "values": {"band_gap_eV": 0.0, "band_gap_with_spin_orbit_eV": null}, "ground_state": {"method": "r²SCAN", "program": "dft", "energy_above_hull_meV_per_atom": 12, "band_gap_eV": 0.0, "band_gap_with_spin_orbit_eV": 0.0, "magnetic_order": "none"}, "notes_on_the_results": {"notes": ["HSE06 with spin–orbit coupling wasn't run, since so plain a metal would have no gap with it either."]}, "run_times": {"this_property": ["HSE06 single point with band energies (8 atoms, 108 k-points, bands at 11 k-points): 25 s on 16 vCPUs (AMD EPYC)."]}}